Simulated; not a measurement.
{"fragment": "C", "formula": "C", "face": "Mo₃Si(110)", "about": "Part of a network of reactions for the thermal atomic layer deposition of Mo3Si on itself. The slab was cut from the crystal at rev-vdW-DF2's lattice (a = 4.891 Å), and is 6.7 Å thick, with its lowest 44% of atoms held and Si outermost. In rev-vdW-DF2 it had the lowest surface energy of 15 endings of 5 low-index faces that aren't polar, each in its smallest cell, at chemical potentials midway between those of the film's equilibria with its two neighbouring solids. In rev-vdW-DF2's tests of this slab with Cl, CO and an adatom, a finer k-mesh than the energies' moved an energy of adsorption by up to 0.008 eV (0.5%), a wider cell (where the site was the same) by 0.005 eV (0.3%), and more held layers by 0.05 eV (3.1%), where the percentages are of those energies' mean size.", "method": "Plane-wave PAW DFT. rev-vdW-DF2 made the structures and vibrations, from starts that learned potentials proposed, and r²SCAN+rVV10, optB88-vdW and RPBE are single points on those structures. optB88-vdW is close kin to rev-vdW-DF2, so their agreement shows little, and RPBE has no dispersion, so it binds large fragments too weakly. A star marks what is adsorbed. Each fragment is alone in its cell on a clean face, where a film that grows is crowded and rough. Energies are electronic, with no zero-point energy unless they say so. The slab is Mo48Si24, with its lowest 32 atoms held, in a cell of 1.35 nm² by 20 Å, with a dipole correction. Its k-mesh is 2×2 shifted for structures and 3×3 shifted for energies, which are extrapolated from a Gaussian smearing of 0.2 eV. Each energy had a search for lower electronic states. rev-vdW-DF2's also tested for a magnet, and the other methods have spin only where it found one. Free molecules and solids were relaxed in rev-vdW-DF2 too, in cells and meshes of their own, and each method has one cutoff for them and the slab. Atoms count as bonded within 1.22 times the sum of their covalent radii plus 0.1 Å, and hollows of different stacking aren't told apart. Wavenumbers are with the slab held still, so by the reduced mass the stretch of a bond to one of its atoms is too low, by up to about half where that atom is much the lighter.", "search": "The learned potential PET-MAD relaxed 32 starts, which were made by docking it at random sites. Another learned potential relaxed 48 more starts. DFT relaxed 2 of the proposed structures.", "known_errors": ["Against 9 binding energies of H, O and small molecules on Ru, Rh and Ir, derived from measurements, the mean absolute error was 0.33 eV (29% of the mean size) in rev-vdW-DF2, 0.49 (43%) in r²SCAN+rVV10, 0.33 (29%) in optB88-vdW and 0.29 (25%) in RPBE. In rev-vdW-DF2, all of them were too strong. RPBE's error is mostly that of NH₃ and two alkanes, which it binds too weakly or not at all. In rev-vdW-DF2, 7 differences between them of over 0.2 eV (0.61 on average) were 25% off, and 100% had the right sign. So rev-vdW-DF2 missed our pass mark (0.2 eV and 25%, with differences under 50% off and 85% right in sign). Trends between faces are barely tested. No measured case had a halogen, a precursor or a large ligand, or was on Mo or a compound.", "A random 75 early fragments were searched again, about three times as hard and from another seed. In rev-vdW-DF2 that found a state over 0.1 eV lower (3% of a mean formation energy) in 6 of them, by at most 0.8 eV. The larger ones among them had had about 50 to 65 starts on PET-MAD, where later ones have 112."], "formation_energy_eV": {"reaction": "CH4(g) → C* + 2 H2(g)", "rev-vdW-DF2": 2.4, "r²SCAN+rVV10": 2.68, "optB88-vdW": 2.44, "RPBE": 2.74, "range": "0.34 eV, 13% of their mean size (0.28 eV without RPBE)", "signs": "agree"}, "in_rev-vdW-DF2": {"bonded": "C to 3 Mo and 1 Si", "bonds_to_the_slab_Å": {"C1–Si(s)": [1.9], "C1–Mo(s)": [2.03, 2.2, 2.2]}, "bader_charge_e": -1.45, "work_function_eV": {"clean": 4.7, "with_it": 4.76}, "d_band_centre_of_the_bonded_atoms_when_clean_eV": -0.36, "largest_move_of_a_slab_atom_Å": 0.29, "wavenumbers_cm-1": "306 450 622", "poses_and_their_eV_above_it_on_the_structures_mesh": [["C to 3 Mo and 1 Si", 0.0], ["C to 2 Mo and 2 Si", 0.02]], "structure_Å": "C1 0.00 0.00 0.16; Mo(s) 0.84 -1.00 -1.61; Mo(s) -1.23 0.46 -1.61; Mo(s) 1.12 1.58 -0.45; Si(s) -1.10 -1.55 0.13"}, "run_times": ["a search for a fragment's poses with the learned potential PET-MAD (73 atoms): 80 s on 16 vCPUs (AMD EPYC).", "relaxations with a learned potential, and not DFT (73 atoms): 2 s on one shared H100.", "rev-vdW-DF2 relaxation of a slab, 3 runs (72 to 73 atoms): 31 to 86 s each on 16 vCPUs (AMD EPYC).", "rev-vdW-DF2 single point on a slab, with a search for lower electronic states, 4 runs (72 to 73 atoms): 20 to 365 s each on 16 vCPUs (AMD EPYC).", "r²SCAN+rVV10 single point on a slab, with a search for lower electronic states, 2 runs (72 to 73 atoms): 105 to 214 s each on 16 vCPUs (AMD EPYC).", "optB88-vdW single point on a slab, with a search for lower electronic states, 2 runs (72 to 73 atoms): 45 to 49 s each on 16 vCPUs (AMD EPYC).", "RPBE single point on a slab, with a search for lower electronic states, 2 runs (72 to 73 atoms): 42 to 44 s each on 16 vCPUs (AMD EPYC).", "rev-vdW-DF2 force constants of an adsorbate by finite differences in the DFT code (73 atoms): 107 s on 16 vCPUs (Intel Xeon)."]}